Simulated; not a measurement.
{"material": "amorphous SiO₂/largely crystalline HfO₂ with an oxide layer of 75% Dy and 25% Zr", "family": "dipole layers between amorphous silica and largely crystalline hafnia", "design": {"dopant": "Dy", "codopant": "Zr", "share": 25}, "added_cations_1e14_per_cm2": {"Dy": 5.44, "Zr": 1.81}, "method": "Learned potentials made this structure. NEP89 quenched the two films, and PET-MAD relaxed them, and then, with every mass set to 25 u, melted the middle of the stack at 5000 K, held it at 3200 K for 4.5 ps, cooled it to 1400 K in 9 ps and then to 100 K, and relaxed it. r²SCAN in our DFT code at 500 eV (PAW, Γ point, dipole correction) then relaxed it for up to 12 steps, towards 0.12 eV/Å. Atoms tagged 0 stayed where the potentials put them, and those tagged 2 moved as one body. The undoped stacks' and crystalline oxides' values were calculated beforehand in our DFT code, with the same PAW files. A threshold shift is the vacuum step of a blank, which is the same stack with a layer of HfO₂, less this stack's. The learned potential is poor for open 4f shells, so it melted Y in place of Dy, and only the DFT relaxation tells the two apart. There Dy is trivalent, with its 4f electrons held in the core, so their levels are left out of the gap.", "check_against_measurements": "This method missed its check: for six elements, differences between mean shifts were 0.32 V off, where 0.25 was allowed and predicting no change gives 0.44. That supports a large change's direction, and not its size. The other quantities are unchecked. Measured with Dy alone, in other stacks: about −0.25 V from a 1 nm cap, of which an unknown share reached the interface (Van Elshocht et al., Journal of Vacuum Science and Technology B 27, 209, 2009). No measured shift was compared for Zr.", "limits": "There is no silicon channel, gate metal or fixed charge, and the layer was put at the interface by hand. The potentials have no explicit long-range electrostatics. PET-MAD's energies favour large dipoles more than r²SCAN's do, so it probably exaggerates differences between layers. The slab's free faces can set its gap. The melt's height is fixed by an assumed volume for each oxide, which the added thickness mostly repeats.", "note": "This is one small glass. Its step scatters from glass to glass by 0.6 to 1.2 V, depending on the layer, so only the mean of many is a prediction. A state's shares are as our DFT code divides it among the atoms, and another division would give other shares.", "caution": "Some of these results are doubtful; see the notes after them.", "zero_of_the_shifts": "The blank only adds HfO₂ to HfO₂, which should shift nothing, yet its vacuum step lies 0.26 ± 0.05 V from that of the stack with no layer, for an unknown cause. So the zero of these shifts is unsure by about that much, and those from the blank were mostly more negative than the measured ones.", "threshold_shift_of_all_cells_V": {"mean": -0.361, "standard_error": 0.074, "cells": 127, "mean_from_the_stack_with_no_layer": -0.1}, "r2SCAN": {"vacuum_step_hafnia_less_silica_eV": -0.493, "slab_gap_eV": 3.681, "highest_filled_state_shares": {"O": 0.94, "Si": 0.0, "Hf": 0.06, "Dy": 0.0, "Zr": 0.0}, "lowest_empty_state_shares": {"O": 0.62, "Si": 0.04, "Hf": 0.07, "Dy": 0.21, "Zr": 0.07}, "threshold_shift_V": -0.514, "largest_force_left_eV_per_angstrom": 0.094, "dopants": {"Dy": {"effective_coordination_number": 5.48, "oxygen_bond_angstrom": 2.258, "share_of_its_oxygens_on_Si": 0.43, "share_of_its_oxygens_on_Hf": 0.57}, "Zr": {"effective_coordination_number": 4.73, "oxygen_bond_angstrom": 2.05, "share_of_its_oxygens_on_Si": 0.18, "share_of_its_oxygens_on_Hf": 0.82}}, "Si_O_Si_bridges": 43, "oxygens_on_one_Si": 10, "O_O_bonds": 0}, "structure_from_the_learned_potentials": {"cell_angstrom": [10.5, 10.5, 29.0], "elements": "O Si O Si O O O O O O Si O Si O O O O Si O Si O O O Si O O Si O O O O Si Si Si O O Si O Si O O O O O O O Si Si Si O Si O Si Si O Si O O O O Si O Si Si O O O O O O Si O O Hf O O Hf Hf Hf Hf O Hf O O Hf O Hf Hf Hf Hf O Hf O O O Hf O O Hf Hf O O O O O O O O O O O Hf Hf O O O O O Hf O Hf Hf O Hf Hf O O O Hf O O O O O O O Hf O O O O O O O O O O Dy O Dy Dy O O Dy O Dy O O O Dy O O Zr Zr O", "tags": "011100111010010010100100011001100000111000110001110100000111101111111011211212222112122221111221122112222122121211212221211211122221121111121211111111111111111111111", "positions_angstrom": [[3.092, 1.121, 7.497], [10.379, 8.51, 11.385], [5.025, 5.894, 10.06], [5.831, 9.728, 10.805], [2.183, 6.984, 5.706], [3.866, 6.94, 7.746], [1.593, 2.258, 9.468], [9.966, 8.284, 9.8], [1.583, 4.068, 11.474], [9.058, 6.115, 8.415], [2.638, 9.88, 10.941], [5.565, 9.463, 7.338], [1.804, 0.98, 8.462], [0.419, 6.184, 10.575], [3.583, 2.873, 5.683], [0.832, 9.074, 6.344], [8.149, 1.356, 12.365], [8.568, 6.41, 6.904], [2.051, 10.208, 9.452], [7.041, 9.083, 7.9], [3.903, 4.361, 7.98], [7.908, 4.91, 16.474], [1.005, 6.893, 8.017], [4.42, 4.039, 6.466], [9.868, 6.897, 6.015], [6.571, 9.198, 12.132], [6.792, 1.995, 11.7], [9.535, 0.22, 5.336], [8.294, 2.97, 7.965], [0.196, 1.948, 11.814], [4.209, 9.3, 10.794], [8.001, 0.454, 5.869], [0.483, 0.132, 6.071], [3.167, 1.306, 5.892], [6.786, 10.088, 5.131], [8.024, 4.979, 6.282], [1.873, 5.566, 10.95], [4.434, 4.28, 12.157], [4.79, 3.48, 13.526], [7.524, 7.674, 7.146], [7.779, 2.079, 5.69], [0.487, 0.898, 7.518], [6.72, 9.128, 9.518], [5.17, 1.356, 16.577], [7.997, 10.326, 7.398], [5.934, 3.531, 6.672], [3.774, 6.914, 6.102], [8.575, 2.769, 9.533], [0.736, 2.966, 10.638], [1.582, 8.622, 11.53], [7.532, 3.424, 6.614], [3.068, 6.36, 11.8], [3.947, 5.738, 8.853], [5.308, 9.598, 5.742], [4.627, 8.132, 5.39], [0.841, 7.464, 6.493], [4.285, 0.281, 5.324], [9.023, 1.225, 9.907], [5.916, 0.872, 10.908], [9.922, 10.008, 11.794], [9.429, 0.965, 11.466], [4.343, 5.45, 5.638], [10.347, 6.826, 9.168], [4.678, 5.804, 11.668], [7.303, 3.061, 10.537], [9.508, 7.612, 12.402], [9.893, 3.632, 9.971], [2.524, 5.517, 9.518], [2.382, 1.388, 16.253], [1.712, 0.873, 5.259], [1.298, 4.798, 14.937], [4.924, 4.439, 14.85], [3.796, 3.065, 21.862], [6.618, 8.282, 18.708], [7.981, 1.24, 16.4], [8.997, 8.311, 23.817], [9.473, 6.664, 19.807], [10.294, 3.06, 23.445], [2.382, 8.312, 22.344], [5.046, 3.06, 23.447], [6.517, 10.06, 22.055], [9.118, 6.485, 16.538], [7.619, 2.992, 18.319], [9.046, 6.56, 21.859], [1.465, 1.276, 18.381], [8.996, 1.313, 23.817], [10.293, 6.56, 23.445], [10.295, 10.059, 23.446], [7.631, 1.31, 22.341], [4.059, 3.164, 19.787], [2.774, 8.289, 20.236], [6.663, 1.113, 18.088], [0.832, 3.345, 14.412], [9.046, 10.059, 21.86], [3.748, 8.313, 23.82], [6.766, 4.861, 18.381], [3.012, 6.375, 17.959], [3.747, 4.817, 23.821], [2.381, 4.814, 22.345], [3.949, 6.582, 19.773], [5.23, 4.856, 19.86], [0.938, 4.811, 23.867], [3.747, 1.314, 23.82], [8.997, 4.812, 23.818], [1.268, 6.562, 22.056], [2.774, 2.956, 18.217], [9.047, 3.061, 21.859], [6.19, 8.31, 23.865], [2.68, 1.264, 20.187], [6.519, 3.06, 22.056], [1.726, 6.101, 14.118], [5.045, 10.06, 23.446], [3.857, 2.815, 16.244], [10.398, 8.394, 19.982], [6.189, 1.31, 23.868], [5.225, 8.214, 20.088], [1.268, 3.061, 22.058], [1.268, 10.062, 22.057], [7.632, 4.81, 22.342], [7.879, 4.819, 20.141], [2.38, 1.312, 22.345], [9.384, 10.066, 19.733], [7.927, 9.832, 18.128], [7.631, 8.311, 22.342], [3.914, 9.956, 19.763], [10.359, 4.752, 19.841], [7.918, 1.192, 20.095], [3.796, 10.062, 21.861], [5.044, 6.56, 23.445], [6.517, 6.56, 22.054], [3.797, 6.563, 21.861], [7.898, 8.334, 20.258], [8.0, 6.724, 18.288], [0.939, 8.311, 23.869], [8.581, 8.185, 15.47], [10.43, 5.144, 15.787], [9.212, 3.016, 19.703], [5.191, 1.536, 19.463], [2.664, 4.87, 20.188], [0.939, 1.31, 23.869], [10.184, 0.88, 15.028], [6.189, 4.809, 23.867], [2.675, 10.121, 18.195], [10.445, 10.376, 17.775], [10.491, 2.91, 17.807], [5.345, 9.768, 18.088], [0.0, 1.339, 19.879], [3.734, 10.014, 16.328], [5.033, 4.079, 17.438], [7.53, 7.748, 13.19], [1.702, 1.226, 13.935], [4.202, 7.671, 15.424], [2.508, 4.595, 16.078], [2.873, 7.837, 13.639], [2.576, 0.526, 12.015], [9.416, 2.969, 15.905], [6.113, 2.661, 13.011], [5.565, 6.666, 17.876], [5.663, 6.617, 12.611], [1.369, 4.853, 18.262], [2.453, 9.679, 14.571], [3.684, 2.437, 14.128], [9.212, 10.193, 16.235], [4.25, 5.952, 16.421], [10.49, 6.609, 17.95]]}, "structure_after_r2SCAN": {"cell_angstrom": [10.5, 10.5, 29.0], "elements": "O Si O Si O O O O O O Si O Si O O O O Si O Si O O O Si O O Si O O O O Si Si Si O O Si O Si O O O O O O O Si Si Si O Si O Si Si O Si O O O O Si O Si Si O O O O O O Si O O Hf O O Hf Hf Hf Hf O Hf O O Hf O Hf Hf Hf Hf O Hf O O O Hf O O Hf Hf O O O O O O O O O O O Hf Hf O O O O O Hf O Hf Hf O Hf Hf O O O Hf O O O O O O O Hf O O O O O O O O O O Dy O Dy Dy O O Dy O Dy O O O Dy O O Zr Zr O", "tags": "011100111010010010100100011001100000111000110001110100000111101111111011211212222112122221111221122112222122121211212221211211122221121111121211111111111111111111111", "positions_angstrom": [[3.092, 1.121, 7.497], [10.403, 8.49, 11.287], [5.078, 5.895, 9.993], [5.814, 9.637, 10.745], [2.183, 6.984, 5.706], [3.866, 6.94, 7.746], [1.604, 2.255, 9.44], [9.944, 8.247, 9.736], [1.602, 3.994, 11.428], [9.058, 6.115, 8.415], [2.674, 9.783, 10.824], [5.565, 9.463, 7.338], [1.804, 0.98, 8.462], [0.439, 6.134, 10.559], [3.583, 2.873, 5.683], [0.832, 9.074, 6.344], [8.102, 1.271, 12.277], [8.568, 6.41, 6.904], [2.035, 10.16, 9.372], [7.041, 9.083, 7.9], [3.903, 4.361, 7.98], [7.642, 4.644, 16.11], [1.005, 6.893, 8.017], [4.42, 4.039, 6.466], [9.868, 6.897, 6.015], [6.498, 9.114, 12.097], [6.736, 1.892, 11.608], [9.535, 0.22, 5.336], [8.294, 2.97, 7.965], [0.169, 1.879, 11.712], [4.217, 9.2, 10.628], [8.001, 0.454, 5.869], [0.483, 0.132, 6.071], [3.167, 1.306, 5.892], [6.786, 10.088, 5.131], [8.024, 4.979, 6.282], [1.896, 5.518, 10.998], [4.411, 4.136, 11.908], [4.621, 3.307, 13.292], [7.524, 7.674, 7.146], [7.779, 2.079, 5.69], [0.487, 0.898, 7.518], [6.76, 9.054, 9.504], [4.901, 1.129, 16.203], [7.997, 10.326, 7.398], [5.934, 3.531, 6.672], [3.774, 6.914, 6.102], [8.552, 2.746, 9.52], [0.721, 2.941, 10.595], [1.597, 8.532, 11.372], [7.532, 3.424, 6.614], [3.169, 6.301, 11.804], [3.947, 5.738, 8.853], [5.308, 9.598, 5.742], [4.627, 8.132, 5.39], [0.841, 7.464, 6.493], [4.285, 0.281, 5.324], [8.99, 1.191, 9.833], [5.897, 0.778, 10.781], [9.969, 9.987, 11.697], [9.392, 0.913, 11.381], [4.343, 5.45, 5.638], [10.36, 6.777, 9.162], [4.75, 5.691, 11.592], [7.266, 3.011, 10.504], [9.634, 7.597, 12.363], [9.87, 3.607, 9.955], [2.545, 5.522, 9.554], [2.134, 1.177, 15.906], [1.712, 0.873, 5.259], [0.981, 4.527, 14.545], [4.732, 4.267, 14.609], [3.562, 2.805, 21.453], [6.378, 8.03, 18.31], [7.704, 0.987, 16.026], [8.763, 8.051, 23.408], [9.24, 6.421, 19.417], [10.06, 2.8, 23.036], [2.148, 8.053, 21.935], [4.812, 2.801, 23.037], [6.283, 9.801, 21.646], [8.834, 6.225, 16.187], [7.374, 2.742, 17.919], [8.812, 6.3, 21.45], [1.215, 1.03, 18.012], [8.763, 1.053, 23.408], [10.06, 6.3, 23.036], [10.061, 9.8, 23.037], [7.397, 1.05, 21.932], [3.833, 2.966, 19.369], [2.532, 8.043, 19.822], [6.432, 0.855, 17.721], [0.499, 3.054, 14.142], [8.812, 9.799, 21.45], [3.514, 8.053, 23.411], [6.521, 4.597, 18.014], [2.761, 6.118, 17.587], [3.513, 4.557, 23.412], [2.147, 4.554, 21.936], [3.696, 6.344, 19.386], [5.01, 4.655, 19.513], [0.704, 4.551, 23.458], [3.513, 1.054, 23.41], [8.763, 4.552, 23.408], [1.035, 6.302, 21.647], [2.49, 2.727, 17.838], [8.814, 2.801, 21.449], [5.956, 8.05, 23.456], [2.431, 0.999, 19.78], [6.285, 2.8, 21.647], [1.3, 5.728, 13.536], [4.811, 9.8, 23.037], [3.606, 2.595, 15.934], [10.17, 8.143, 19.572], [5.956, 1.05, 23.458], [4.992, 7.957, 19.682], [1.034, 2.801, 21.648], [1.034, 9.803, 21.648], [7.398, 4.55, 21.932], [7.645, 4.544, 19.743], [2.147, 1.052, 21.936], [9.146, 9.805, 19.336], [7.684, 9.562, 17.719], [7.397, 8.051, 21.933], [3.668, 9.711, 19.362], [10.122, 4.5, 19.455], [7.661, 0.918, 19.663], [3.562, 9.802, 21.452], [4.811, 6.3, 23.036], [6.284, 6.3, 21.645], [3.563, 6.304, 21.452], [7.668, 8.086, 19.849], [7.744, 6.451, 17.928], [0.705, 8.051, 23.46], [8.333, 7.946, 15.138], [10.134, 4.94, 15.385], [8.981, 2.77, 19.3], [4.932, 1.314, 19.056], [2.423, 4.618, 19.778], [0.705, 1.05, 23.46], [9.894, 0.656, 14.675], [5.956, 4.55, 23.458], [2.428, 9.876, 17.8], [10.199, 10.144, 17.404], [10.225, 2.67, 17.433], [5.101, 9.53, 17.707], [-0.249, 1.092, 19.508], [3.487, 9.801, 15.964], [4.725, 3.816, 17.181], [7.563, 7.595, 12.997], [1.444, 1.026, 13.703], [3.796, 7.453, 15.067], [2.226, 4.417, 15.647], [2.287, 7.637, 13.488], [2.599, 0.4, 11.911], [9.103, 2.731, 15.556], [5.983, 2.48, 12.905], [5.344, 6.429, 17.428], [5.891, 6.303, 12.499], [1.116, 4.602, 17.87], [1.963, 9.472, 14.408], [3.449, 2.311, 13.818], [8.964, 9.955, 15.872], [4.002, 5.741, 16.052], [10.232, 6.358, 17.555]]}, "notes_on_the_results": {"known_limit": "Where our DFT code holds a lanthanide's 4f shell in the core, it uses pslibrary's PAW files with an added f projector. That projector was set by agreement with VASP, so a repeat in VASP isn't wholly independent. "}, "run_times": ["melt and quench of 2 cells with the learned potential PET-MAD, 64 runs (165 atoms): 3,005 to 5,240 s each on 4 vCPUs (AMD EPYC).", "r²SCAN relaxation in our DFT code, 128 runs (165 atoms): 149 to 958 s each on 16 vCPUs (AMD EPYC, Intel Xeon).", "HSE06 single point in our DFT code, 4 runs (165 atoms): 611 to 1,019 s each on 16 vCPUs (AMD EPYC, Intel Xeon)."]}